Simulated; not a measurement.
{"step": "HCHO* → HCO* + H*", "face": "NiAl(100)", "about": "Part of a network of reactions for the thermal atomic layer deposition of NiAl on itself. The slab was cut from the crystal at rev-vdW-DF2's lattice (a = 2.881 Å), and is 8.6 Å thick, with its lowest 57% of atoms held and Al outermost. In rev-vdW-DF2 its surface energy is 26% above that of the lowest face that was tried, (110), at chemical potentials midway between those of the film's equilibria with its two neighbouring solids. In rev-vdW-DF2's tests of this slab with Cl, CO and an adatom, a finer k-mesh than the energies' moved an energy of adsorption by up to 0.02 eV (1.4%), a wider cell (where the site was the same) by 0.007 eV (0.4%), and more held layers by 0.03 eV (1.9%), where the percentages are of those energies' mean size.", "method": "Plane-wave PAW DFT in our DFT code. rev-vdW-DF2 made the structures and vibrations, from starts that learned potentials proposed, and r²SCAN+rVV10, optB88-vdW and RPBE are single points on those structures. optB88-vdW is close kin to rev-vdW-DF2, so their agreement shows little, and RPBE has no dispersion, so it binds large fragments too weakly. A star marks what is adsorbed. Each fragment is alone in its cell on a clean face, where a film that grows is crowded and rough. Energies are electronic, with no zero-point energy unless they say so. The slab is Al48Ni36, with its lowest 48 atoms held, in a cell of 1.00 nm² by 25 Å, with a dipole correction. Its k-mesh is 2×2 shifted for structures and 3×3 shifted for energies, which are extrapolated from a Gaussian smearing of 0.2 eV. Each energy had a search for lower electronic states. rev-vdW-DF2's also tested for a magnet, and the other methods have spin only where it found one. Wavenumbers are with the slab held still, so by the reduced mass the stretch of a bond to one of its atoms is too low, by up to about half where that atom is much the lighter. Reactants and products are each at their lowest found, and apart, from runs that aren't among those timed here. Free molecules and solids were relaxed in rev-vdW-DF2 too, in cells and meshes of their own, and each method has one cutoff for them and the slab. Atoms count as bonded within 1.22 times the sum of their covalent radii plus 0.1 Å, and hollows of different stacking aren't told apart.", "search": "The learned potential PET-MAD began 18 scans and 40 guesses with the bonds half made, and refined the lowest, which it also tried at 24 other places. Another learned potential climbed from 32 copies of the lowest tops. DFT tried 1 of the lowest paths, and a lower one may exist. Moves between sites and conformers are taken to be faster than the step. One calculator jumped between all these structures, which is the likely cause of any warning on its trajectory's energy.", "known_errors": ["Against 15 barriers of small molecules on Ru, Rh, Ir and NiAl, derived from measurements (three are those of functionals that match molecular beams, one of them RPBE), the mean absolute error was 0.41 eV (46% of the mean size) in rev-vdW-DF2, 0.50 (55%) in r²SCAN+rVV10, 0.35 (39%) in optB88-vdW and 0.16 (18%) in RPBE. On average rev-vdW-DF2 put the 7 from the gas 0.56 eV (77%) too low, the 5 splittings on the surface 0.29 eV (31%) too low and the 3 recombinations 0.28 eV (22%) too high. In rev-vdW-DF2, 29 differences between them of over 0.2 eV (0.87 on average) were 58% off, and 86% had the right sign. So rev-vdW-DF2 missed our pass mark (0.2 eV and 25%, with differences under 50% off and 85% right in sign). RPBE met it. Trends between faces are barely tested. No measured case had a halogen, a precursor or a large ligand, or was on Mo or a silicide.", "A random 162 steps were searched again on PET-MAD alone, about three times as hard and from another seed. In rev-vdW-DF2 its top was over 0.1 eV lower (about 14% of a typical barrier) in 24, and that much higher in 11. Only 10 of the lower ones were converged saddles that lead to the products, and those were at most 0.5 eV lower.", "As a test of the program alone, VASP made r²SCAN+rVV10 single points on the same structures for 1099 steps of smaller fragments without spin. Its barriers differed from our DFT code's by a mean 0.004 eV (0.6% of their mean size), and by at most 0.03."], "outcome": "The top is a saddle that was converged on DFT's forces, with a negative curvature along its mode. DFT relaxations from its two sides gave the structures before and after it. Those could stop at 0.05 eV/Å, so either may be a shelf and no true minimum.", "top_above_the_reactants_eV": {"rev-vdW-DF2": 0.78, "r²SCAN+rVV10": 0.82, "optB88-vdW": 0.8, "RPBE": 0.76, "range": "0.06 eV, 8% of their mean size (0.04 eV without RPBE)"}, "top_above_the_free_molecule_eV": {"rev-vdW-DF2": -1.94, "r²SCAN+rVV10": -2.15, "optB88-vdW": -2.02, "RPBE": -1.29, "range": "0.86 eV, 46% of their mean size (0.21 eV without RPBE)", "signs": "agree"}, "reaction_energy_eV": {"rev-vdW-DF2": -0.29, "r²SCAN+rVV10": -0.28, "optB88-vdW": -0.35, "RPBE": -0.22, "range": "0.13 eV, 46% of their mean size (0.07 eV without RPBE)", "signs": "agree"}, "rates": {"about": "By transition-state theory, at kT/h over the highest in free energy of the top and the two sides, with no tunnelling, diffusion or count of equivalent paths. Where two fragments meet, a constant is per site, and is to be multiplied by both coverages. The adsorbate's atoms vibrate harmonically on a rigid slab, with imaginary modes and those under 50 cm⁻¹ raised to that, which understates the entropy of what is loosely bound.", "°C": [200, 300, 400], "forward": {"rev-vdW-DF2_zero_point_change_to_the_top_eV": -0.16, "rev-vdW-DF2_prefactor_over_the_top_at_300_°C_per_s": "1.1e+13", "log10_rate_constant_per_s": {"rev-vdW-DF2": [6.3, 7.6, 8.4], "r²SCAN+rVV10": [5.9, 7.2, 8.2], "optB88-vdW": [6.1, 7.4, 8.3], "RPBE": [6.6, 7.8, 8.6], "range": [0.7, 0.6, 0.4], "range_without_RPBE": [0.4, 0.4, 0.2]}}, "backward": {"rev-vdW-DF2_zero_point_change_to_the_top_eV": -0.01, "rev-vdW-DF2_prefactor_over_the_top_at_300_°C_per_s": "1.3e+13", "log10_rate_constant_per_s": {"rev-vdW-DF2": [1.9, 3.9, 5.3], "r²SCAN+rVV10": [1.5, 3.6, 5.0], "optB88-vdW": [1.0, 3.1, 4.6], "RPBE": [2.8, 4.6, 5.9], "range": [1.8, 1.5, 1.3], "range_without_RPBE": [0.9, 0.8, 0.7]}}, "from_the_gas": {"about": "Of an ideal gas that is trapped at every collision, and then either leaves or takes this step, on 15 sites a nm².", "collisions_per_site_and_s_at_10_Pa": [15000.0, 13000.0, 12000.0], "log10_chance_per_collision": {"rev-vdW-DF2": [0.0, 0.0, 0.0], "r²SCAN+rVV10": [0.0, 0.0, 0.0], "optB88-vdW": [0.0, 0.0, 0.0], "RPBE": [0.0, 0.0, 0.0], "range": [0.0, 0.0, 0.0], "range_without_RPBE": [0.0, 0.0, 0.0]}}}, "in_rev-vdW-DF2": {"apart": {"HCHO*": "C to 1 Al; O to 2 Al", "HCO*": "C to 2 Al; O to 2 Al", "H*": "H to 1 Al"}, "along_the_path": {"before": {"eV_against_the_top_on_the_structures_mesh": -0.66, "parting_C1–H3_Å": 1.11, "bonded": "C to 1 Al; O to 1 Al"}, "top": {"eV_against_the_top_on_the_structures_mesh": 0.0, "parting_C1–H3_Å": 1.79, "bonded": "C to 1 Al; H to 1 Al; O to 1 Al"}, "after": {"eV_against_the_top_on_the_structures_mesh": -0.18, "parting_C1–H3_Å": 3.16, "bonded": "C to 1 Al; H to 1 Al; O to 1 Al"}}, "at_the_top": {"bonds_to_the_slab_Å": {"C1–Al(s)": [2.03], "H3–Al(s)": [1.7], "O4–Al(s)": [1.87]}, "own_bonds_Å": {"C1–H2": 1.11, "C1–O4": 1.31}, "bader_charge_e": -1.68, "bader_charges_e": {"C1": 0.13, "H2": 0.05, "H3": -0.56, "O4": -1.31}, "work_function_eV": {"clean": 4.22, "with_it": 4.23}, "largest_move_of_a_slab_atom_Å": 0.13, "wavenumbers_cm-1": "574i 155 242 325 399 530 675 810 1217 1272 1454 2920", "structure_Å": "C1 0.00 0.00 1.79; H2 0.29 -0.31 2.81; H3 -0.60 -1.68 1.60; O4 -1.03 0.81 1.76; Al(s) 1.00 -0.10 0.02; Al(s) -0.68 -2.39 0.06; Al(s) -1.44 1.45 0.05"}}, "notes": ["No barrier was sought between the gas and its adsorbed state."], "run_times": ["a search for a fragment's poses with the learned potential PET-MAD (88 atoms): 134 s on 16 vCPUs (AMD EPYC).", "a search for a step's saddles with the learned potential PET-MAD (88 atoms): 1,222 s on 16 vCPUs (Intel Xeon).", "rev-vdW-DF2 search for a saddle and its ends in our DFT code, with the learned potential PET-MAD choosing the steps (88 atoms): 453 s on 16 vCPUs (AMD EPYC).", "rev-vdW-DF2 relaxation of a slab in our DFT code (84 atoms): 53 s on 16 vCPUs (Intel Xeon).", "rev-vdW-DF2 single point on a slab in our DFT code, with a search for lower electronic states, 3 runs (84 to 88 atoms): 25 to 516 s each on 16 vCPUs (AMD EPYC, Intel Xeon).", "r²SCAN+rVV10 single point on a slab in our DFT code, with a search for lower electronic states, 2 runs (84 to 88 atoms): 214 to 345 s each on 16 vCPUs (Intel Xeon).", "optB88-vdW single point on a slab in our DFT code, with a search for lower electronic states, 2 runs (84 to 88 atoms): 37 to 136 s each on 16 vCPUs (AMD EPYC, Intel Xeon).", "RPBE single point on a slab in our DFT code, with a search for lower electronic states, 2 runs (84 to 88 atoms): 49 to 58 s each on 16 vCPUs (Intel Xeon).", "searches for saddles and their ends with a learned potential, and not DFT (88 atoms): 10 s on one shared H100.", "rev-vdW-DF2 force constants of an adsorbate by finite differences in our DFT code (88 atoms): 245 s on 16 vCPUs (AMD EPYC)."]}